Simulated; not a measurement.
{"step": "Rh(cod)(Cp)* → Rh(cyclo[CH2CH2CHCHCH2CHCHCH])(Cp)* + H*", "covered_by": "O*, 8 in the cell, or 5.1 a nm²", "abbreviations": {"cod": "1,5-cyclooctadiene, C8H12", "Cp": "cyclopentadienyl, C5H5"}, "face": "Rh(111)", "about": "Part of a network of reactions for the thermal atomic layer deposition of Rh on itself. The slab was cut from the crystal at rev-vdW-DF2's lattice (a = 3.811 Å), and is 6.6 Å thick, with its lowest 50% of atoms held. In rev-vdW-DF2's tests of this slab with Cl, CO and an adatom, a finer k-mesh than the energies' moved an energy of adsorption by up to 0.01 eV (0.6%), a wider cell (where the site was the same) by 0.04 eV (2.1%), and more held layers by 0.06 eV (3.0%), where the percentages are of those energies' mean size. The clean slab has no moment in rev-vdW-DF2, but r²SCAN+rVV10 has a magnetic state that is 3 meV an atom lower, which isn't used.", "method": "Plane-wave PAW DFT in our DFT code. rev-vdW-DF2 made the structures and vibrations, from starts that learned potentials proposed, and r²SCAN+rVV10, optB88-vdW and RPBE are single points on those structures. optB88-vdW is close kin to rev-vdW-DF2, so their agreement shows little. RPBE has no dispersion, so it binds large fragments too weakly, to the slab and to each other. A star marks what is adsorbed. Energies are electronic, with no zero-point energy unless they say so. PET-MAD ran with D3 dispersion. The slab is Rh100, with its lowest 50 atoms held, in a cell of 1.57 nm² by 27.5 Å, with a dipole correction. Its k-mesh is 2×2 shifted for structures and 3×3 for energies, which are extrapolated from a Gaussian smearing of 0.2 eV. Each energy had a search for lower electronic states. rev-vdW-DF2's also tested for a magnet, and the other methods have spin only where it found one. In a bond or a structure the slab's atoms are marked (s) and the layer's (l), and z is from the slab's highest atom under the layer alone. Atoms count as bonded within 1.22 times the sum of their covalent radii plus 0.1 Å, and hollows of different stacking aren't told apart. Wavenumbers are with the slab held still, so by the reduced mass the stretch of a bond to one of its atoms is too low, by up to about half where that atom is much the lighter. The layer is held still too, so the stretch of a heavy atom's bond to one of its light atoms can be several times too low. The layer's copies are spectators, and whatever the equation names is added to them. Every structure has that same count, which stay whole on the slab but are arranged anew, and its energy is taken against the layer alone, as its own search arranged it, which needn't be the lowest way. What is added can squeeze the spectators into the rest of a small cell, which can cost more than on a wide face at this coverage. Only a metal atom that is added, bare or in a complex, may bond to spectators, and not if one of its ligands is their like. Any other bond to one counts as another species, and so as another step. Whether such a layer would form, or last at a process's temperature, isn't tested here. Each reactant and product is at its lowest found, in a cell of its own with the whole layer. But Rh(cod)(Cp)* was sought by landing the free molecule, so a lower form may lie behind a barrier. A path may pass through such a form, and the values still count from the given one.", "the_layer_alone_in_rev-vdW-DF2": {"copies_by_their_bonds": {"O to 3 Rh": 8}}, "search": "The learned potential PET-MAD began 18 scans and 40 guesses with the bonds half made, tried tops in 64 further arrangements of the spectators, and refined the lowest. DFT tried 3 of its lowest paths, and a lower one may exist. Moves between sites, of the spectators too, are taken to be faster than the step.", "known_errors": ["Against 15 barriers of small molecules on Ru, Rh, Ir and NiAl, derived from measurements (three are those of functionals that match molecular beams, one of them RPBE), the mean absolute error was 0.41 eV (46% of the mean size) in rev-vdW-DF2, 0.50 (55%) in r²SCAN+rVV10, 0.35 (39%) in optB88-vdW and 0.16 (18%) in RPBE. On average rev-vdW-DF2 put the 7 from the gas 0.56 eV (77%) too low, the 5 splittings on the surface 0.29 eV (31%) too low and the 3 recombinations 0.28 eV (22%) too high. In rev-vdW-DF2, 29 differences between them of over 0.2 eV (0.87 on average) were 58% off, and 86% had the right sign. So rev-vdW-DF2 missed our pass mark (0.2 eV and 25%, with differences under 50% off and 85% right in sign). RPBE met it. Trends between faces are barely tested. No measured case had a halogen, a precursor or a large ligand, or was on Mo or a silicide.", "In all 26 whole reactions that were checked against tabulated enthalpies (of metal halides, carbonyls and RuO₄), all four methods put the way from the gaseous precursor to the film too far uphill, by a mean 1.6 to 1.9 eV a molecule (47% to 57% of the mean size). Their spread doesn't show this error, and how it's shared among the steps is unknown.", "That check is of clean faces. Among spectators only two values were checked, water's binding among O on Ru and CO's barrier to burning among O on Rh (with 0.44 of a layer, against the measured 0.5), and the mean absolute error was 0.18 eV (20% of the mean size) in rev-vdW-DF2, 0.33 (37%) in r²SCAN+rVV10, 0.18 (21%) in optB88-vdW and 0.27 (30%) in RPBE. These are too few for a pass.", "A lower arrangement may exist. A fragment that is no step's reactant has seldom had such a start.", "Of 161 random states and tops on covered faces, a search twice as long from another seed found one lower by over 0.1 eV for 29 (18%), by 1.12 eV at most, and only a higher one for 25. It found one for 1 of the 2 that had none.", "In 14 random cases with no spin in the narrower cells, VASP's r²SCAN+rVV10 gave the saddles' heights over their two ends within 0.008 eV of this program's on average (1.0% of their mean size), and 0.04 eV at worst."], "outcome": "The top is a saddle that was converged on DFT's forces, with a negative curvature along its mode. DFT relaxations from its two sides gave the structures before and after it. Those could stop at 0.05 eV/Å, so either may be a shelf and no true minimum.", "top_above_the_reactants_eV": {"covered": {"rev-vdW-DF2": 0.68, "r²SCAN+rVV10": 0.84, "optB88-vdW": 0.6, "RPBE": 0.42, "range": "0.42 eV, 66% of their mean size (0.24 eV without RPBE)"}, "clean": {"rev-vdW-DF2": 0.83, "r²SCAN+rVV10": 0.88, "optB88-vdW": 0.77, "RPBE": 0.9}}, "top_above_the_free_molecule_eV": {"covered": {"rev-vdW-DF2": -0.78, "r²SCAN+rVV10": -1.04, "optB88-vdW": -0.91, "RPBE": 0.77, "range": "1.81 eV, 207% of their mean size (0.26 eV without RPBE)", "signs": "differ, but only by RPBE's"}, "clean": {"rev-vdW-DF2": -0.71, "r²SCAN+rVV10": -1.05, "optB88-vdW": -0.73, "RPBE": 1.08}}, "rise_of_the_top_from_the_clean_face_eV": {"rev-vdW-DF2": -0.07, "r²SCAN+rVV10": 0.01, "optB88-vdW": -0.18, "RPBE": -0.31, "range": "0.32 eV, 225% of their mean size (0.19 eV without RPBE)", "signs": "too near zero to tell"}, "rates": {"about": "By transition-state theory, at kT/h over the highest in free energy of the top and the two sides, with no tunnelling, diffusion or count of equivalent paths. Where two fragments meet, a constant is per site, and is to be multiplied by both coverages. The adsorbate's atoms vibrate harmonically on a rigid slab, with imaginary modes and those under 50 cm⁻¹ raised to that, which understates the entropy of what is loosely bound. They leave out the layer's own vibrations and the entropy of its arrangements. The products apart have no energy here, so no rise to them is counted.", "°C": [200, 300, 400], "forward": {"rev-vdW-DF2_zero_point_change_to_the_top_eV": -0.11, "rev-vdW-DF2_prefactor_over_the_top_at_300_°C_per_s": "2.2e+13", "log10_rate_constant_per_s": {"rev-vdW-DF2": [7.2, 8.4, 9.2], "r²SCAN+rVV10": [5.5, 6.9, 7.9], "optB88-vdW": [8.1, 9.1, 9.8], "RPBE": [10.0, 10.6, 11.1], "range": [4.5, 3.7, 3.2], "range_without_RPBE": [2.6, 2.2, 1.9]}}, "from_the_gas": {"about": "Of an ideal gas that is trapped at every collision, and then either leaves or takes this step, on 15 sites a nm². It assumes a free way to where the path begins, which may be a ready hole in the layer, so the real chance may be orders of magnitude lower.", "collisions_per_site_and_s_at_10_Pa": [4900.0, 4400.0, 4100.0], "log10_chance_per_collision_if_the_way_in_is_free": {"rev-vdW-DF2": [0.0, 0.0, 0.0], "r²SCAN+rVV10": [0.0, 0.0, 0.0], "optB88-vdW": [0.0, 0.0, 0.0], "RPBE": [-11.8, -10.4, -9.4], "range": [11.8, 10.4, 9.4], "range_without_RPBE": [0.0, 0.0, 0.0]}}}, "in_rev-vdW-DF2": {"apart": {"Rh(cod)(Cp)*": "C to 1 Rh (×4)"}, "along_the_path": {"before": {"eV_against_the_top_on_the_structures_mesh": -0.31, "parting_C6–H8_Å": 1.17, "bonded": "H to 1 Rh"}, "top": {"eV_against_the_top_on_the_structures_mesh": 0.0, "parting_C6–H8_Å": 1.6, "bonded": "H to 1 Rh"}, "after": {"eV_against_the_top_on_the_structures_mesh": -0.4, "parting_C6–H8_Å": 3.08, "bonded": "H to 3 Rh"}}, "at_the_top": {"bonds_to_the_slab_Å": {"H8–Rh(s)": [1.71]}, "own_bonds_Å": {"Rh1–C2": 2.15, "Rh1–C4": 2.12, "C2–C4": 1.43, "C4–C6": 1.45, "C6–C9": 1.53, "Rh1–C12": 2.2, "C9–C12": 1.51, "Rh1–C14": 2.16, "C12–C14": 1.41, "C14–C16": 1.52, "C2–C19": 1.52, "C16–C19": 1.54, "Rh1–C22": 2.24, "Rh1–C24": 2.28, "C22–C24": 1.44, "Rh1–C26": 2.27, "C24–C26": 1.42, "Rh1–C28": 2.19, "C26–C28": 1.44, "Rh1–C30": 2.23, "C22–C30": 1.43, "C28–C30": 1.44}, "bader_charge_e": 0.45, "bader_charges_e": {"Rh1": 0.51, "C2": -0.07, "C4": -0.1, "C6": -0.07, "C9": 0.06, "C12": -0.1, "C14": -0.07, "C16": 0.06, "C19": 0.05, "C22": -0.09, "C24": -0.09, "C26": -0.07, "C28": -0.1, "C30": -0.08}, "work_function_eV": {"the_layer_alone": 6.08, "with_it": 4.46}, "wavenumbers_cm-1": "796i 26 27 40 45 49 63 84 108 143 176 218 229 272 306 317 334 343 350 375 426 446 491 554 566 577 598 672 691 776 783 790 801 809 813 821 842 857 865 883 887 909 919 944 945 974 985 1001 1002 1019 1039 1045 1065 1099 1100 1135 1167 1198 1210 1225 1247 1264 1288 1314 1324 1329 1339 1349 1368 1395 1417 1421 1431 1436 1456 1469 1505 2903 2955 2964 2978 2980 2996 2999 3018 3022 3036 3055 3117 3126 3133 3150 3159", "to_the_nearest_spectators_Å": ["H5–O(l) 2.52", "H21–O(l) 2.65", "H10–O(l) 2.69"], "structure_Å": "Rh1 0.00 0.00 4.81; C2 1.42 0.92 3.50; H3 2.31 0.28 3.40; C4 0.29 0.46 2.77; H5 0.38 -0.51 2.25; C6 -0.95 1.17 2.52; H7 -1.80 0.50 2.33; H8 -1.01 2.14 1.25; C9 -1.33 2.36 3.41; H10 -2.37 2.64 3.20; H11 -0.72 3.24 3.22; C12 -1.19 1.85 4.83; H13 -2.12 1.60 5.34; C14 -0.02 2.00 5.62; H15 -0.16 1.93 6.70; C16 1.21 2.78 5.20; H17 2.00 2.57 5.93; H18 1.02 3.87 5.26; C19 1.71 2.39 3.80; H20 2.80 2.55 3.73; H21 1.27 3.03 3.02; C22 -0.10 -1.16 6.72; H23 -0.14 -0.69 7.70; C24 -1.24 -1.56 5.94; H25 -2.28 -1.43 6.21; C26 -0.76 -2.14 4.74; H27 -1.36 -2.52 3.91; C28 0.68 -2.08 4.76; H29 1.34 -2.44 3.98; C30 1.09 -1.52 6.02; H31 2.11 -1.39 6.37; Rh(s) -0.65 1.04 -0.01; O(l) 2.06 -2.10 1.26; O(l) 0.72 4.93 1.26; O(l) -3.36 4.19 1.24"}}, "notes": ["In RPBE the reactant lies above the free molecule at this structure, so barriers and rates from that state mean little there."], "doubts": ["The barrier to getting through the layer from the gas has no estimate here, and may be what limits this step."], "run_times": ["a search for a fragment's layers with the learned potential PET-MAD (133 atoms): 1,316 s on 16 vCPUs (AMD EPYC).", "anneals by molecular dynamics, and relaxations with a learned potential, and not DFT (108 atoms): 112 s on one shared H100.", "relaxations with a learned potential, and not DFT (108 atoms): 1 s on one shared H100.", "rev-vdW-DF2 relaxation of a slab in our DFT code, 4 runs (108 atoms): 73 to 109 s each on 16 vCPUs (AMD EPYC).", "rev-vdW-DF2 single point on a slab in our DFT code, with a search for lower electronic states, 4 runs (108 to 139 atoms): 65 to 1,318 s each on 16 vCPUs (AMD EPYC).", "a search for a fragment's poses with the learned potential PET-MAD (131 atoms): 1,422 s on 16 vCPUs (AMD EPYC).", "a search for a step's saddles with the learned potential PET-MAD, 2 runs (131 to 139 atoms): 2,115 to 3,098 s each on 16 vCPUs (AMD EPYC).", "a search for a fragment's poses among spectators with the learned potential PET-MAD (139 atoms): 369 s on 16 vCPUs (AMD EPYC).", "rev-vdW-DF2 search for a saddle and its ends in our DFT code, with the learned potential PET-MAD choosing the steps (139 atoms): 5,309 s on 16 vCPUs (Intel Xeon).", "r²SCAN+rVV10 single point on a slab in our DFT code, with a search for lower electronic states, 2 runs (108 to 139 atoms): 341 to 570 s each on 16 vCPUs (AMD EPYC).", "optB88-vdW single point on a slab in our DFT code, with a search for lower electronic states, 2 runs (108 to 139 atoms): 108 to 167 s each on 16 vCPUs (AMD EPYC).", "RPBE single point on a slab in our DFT code, with a search for lower electronic states, 2 runs (108 to 139 atoms): 83 to 184 s each on 16 vCPUs (AMD EPYC, Intel Xeon).", "rev-vdW-DF2 force constants of an adsorbate by finite differences in our DFT code, 6 runs (139 atoms): 1,361 to 5,576 s each on 16 vCPUs (AMD EPYC, Intel Xeon)."]}